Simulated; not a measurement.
{"formula": "FrCe2Br8", "space_group": "P-1", "property": "electric field gradients and quadrupole couplings", "method": {"name": "r²SCAN+U (U = 1 eV on Ce)", "program": "dft", "known_error": "In our tests on 74 crystals, none a known magnet or with a U, 83 quadrupole couplings lay typically 10% from the measured ones, but small ones can be far off, and in four salts with nearly degenerate d orbitals Fe's Mössbauer splittings were mostly 1.6 to 3 times too large."}, "notes": ["The gradients are for atoms at rest. Vzz is the tensor's principal value of largest size. A coupling is the size of eQVzz/h, for the isotope's tabulated quadrupole moment Q (Stone, IAEA, INDC(NDS)-0833, 2021). A site's number counts its element's sites in the structure's order.", "Spin–orbit coupling is left out, which can move the gradients at and beside Ce. In our tests it moved some heavy elements' by next to nothing, and Bi's in Bi₂Se₃ by over half.", "We haven't compared a gradient at Fr with measurement, so the known error doesn't cover it.", "The gradients are those of the magnetic state, whose order, uneven filling of the orbitals or slight distortion can give a site a gradient or an asymmetry that the structure's symmetry forbids. Where it makes a site's atoms differ, the largest is given. An NQR line leaves out the hyperfine field of that order, which would split it.", "The remaining notes are on the crystal's structure and ground state.", "Nearly all the compounds of Fr from which the hull is built are copies of like elements' compounds, so a missing competing phase is likelier than usual.", "In our tests on UO₂, CeO₂ and CeF₃, the gap in r²SCAN+U was about 1 to 3 eV too narrow (against the measured gaps in Chen and Kaltsoyannis, J. Phys. Chem. C 126, 11426, 2022; Lukens et al., Chemical Science, 2023; and Itoh et al., Journal of Luminescence, 2009).", "r²SCAN+U can choose the wrong magnetic order, or give one to a crystal that really has none."], "caution": "Some of these results are doubtful; see the notes after them.", "values": {"sites": {"Fr": {"Vzz_1e21_V_per_m2": 11.8, "asymmetry": 0.58}, "Ce": {"Vzz_1e21_V_per_m2": null}, "Br1": {"Vzz_1e21_V_per_m2": -13.3, "asymmetry": 0.35, "Vzz_axis": "at 88° to its shortest bond (to Ce)", "isotope": "79Br", "quadrupole_coupling_size_MHz": 99.0, "highest_NQR_line_MHz": 50.5}, "Br2": {"Vzz_1e21_V_per_m2": 9.47, "asymmetry": 0.83, "Vzz_axis": "at 38° to its shortest bond (to Ce)", "isotope": "79Br", "quadrupole_coupling_size_MHz": 70.7, "highest_NQR_line_MHz": 39.2}, "Br3": {"Vzz_1e21_V_per_m2": -11.7, "asymmetry": 0.95, "Vzz_axis": "at 86° to its shortest bond (to Ce)", "isotope": "79Br", "quadrupole_coupling_size_MHz": 87.6, "highest_NQR_line_MHz": 50.0}, "Br4": {"Vzz_1e21_V_per_m2": 7.14, "asymmetry": 0.56, "Vzz_axis": "towards a neighbouring Ce", "isotope": "79Br", "quadrupole_coupling_size_MHz": 53.3, "highest_NQR_line_MHz": 28.0}}}, "structure": {"cell": {"a": 7.086, "b": 7.143, "c": 9.307, "alpha": 92.28, "beta": 110.12, "gamma": 101.71}, "sites": [["Fr", "1a", 0, 0, 0], ["Ce", "2i", 0.229, 0.3093, 0.56], ["Br", "2i", 0.0771, 0.5872, 0.7119], ["Br", "2i", 0.1576, 0.9178, 0.4111], ["Br", "2i", 0.434, 0.3426, 0.3309], ["Br", "2i", 0.4364, 0.1876, 0.835]], "relaxed_in": "r²SCAN+U (U = 1 eV on Ce)", "starting_structure": "a guess, made by putting other elements into another crystal's structure, with its cell estimated from like compounds, by learned potentials and a fit to DFT's volumes"}, "ground_state": {"method": "r²SCAN+U", "program": "dft", "energy_above_hull_meV_per_atom": 45, "magnetic_order": "ferromagnetic", "kind_of_order_is_decided_in_this_method": false}, "notes_on_the_results": {"notes": ["In 10²¹ V/m², Vzz comes out as −6.17 (asymmetry 0.62) at Ce. That isn't given as a value, since the f shell may be partly filled, and this calculation can't be relied on for which of its orbitals are filled.", "By Löwdin's projections, Br1's p orbital along the axis of Vzz holds 1.87 electrons, and the two across it 1.75 each on average; Br2's p orbital along the axis of Vzz holds 1.71 electrons, and the two across it 1.83 each on average; Br3's p orbital along the axis of Vzz holds 1.87 electrons, and the two across it 1.75 each on average. These counts move charge from anions to cations, so they compare only between sites with like neighbours, and to about 0.03 electron. In our tests an imbalance of under 0.2 electron followed the gradient poorly.", "Where the asymmetry is near 1, Vzz's sign and axis say little.", "The remaining notes are on the crystal's structure and ground state.", "The crystal's relaxation began in space group C2/m with 11 atoms in the primitive cell, and didn't keep that symmetry.", "The magnetic order is undecided, since the lowest states are too close to rank with confidence.", "The electrons with a U may settle in several states, and this is the lowest that a search found in this cell. An order of f orbitals can distort a crystal far more here than it really does."]}, "run_times": {"this_property": ["r²SCAN+U single point with electric field gradients, 2 runs (11 atoms, spin-polarised): 4.8 min (245 k-points) and 10 min (486 k-points) on 16 vCPUs (Intel Xeon).", "r²SCAN+U single point (11 atoms, 280 k-points, spin-polarised): 5.7 min on 16 vCPUs (Intel Xeon).", "Together these used 5.6 vCPU-hours."]}}